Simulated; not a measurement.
{"formula": "Sr2SbH", "space_group": "P4/nmm", "property": "relaxed structure and formation energy", "method": {"name": "r²SCAN+rVV10", "program": "dft"}, "notes": ["A learned potential took the relaxation's first steps, and DFT finished it. No distortion of lower symmetry was looked for, except any that an order of spins or orbitals brings, so the crystal may be unstable against one.", "The values with spin–orbit coupling rest on a further run, with no atom moved. All the others leave it out.", "The hull is built from a list of measured and predicted phases of these elements, in the same method. Most of those were relaxed by a learned potential and then loosely by DFT, which in a few left the potential's cell as it was.", "The formation energy leaves out zero-point energy, which matters with so much hydrogen.", "A label such as Sr1 counts that element's sites, in the structure's order.", "The formation energy is relative to fcc Sr (ferromagnetic in r²SCAN+rVV10, unlike the real metal; the moments lower that metal by about 8 meV per Sr atom), rhombohedral Sb and H₂ molecules.", "Our list of phases has no other structure of this formula, so none was compared.", "The gap in r²SCAN+rVV10 is typically 20 to 30% too narrow, by our tests.", "With spin–orbit coupling a gap in r²SCAN+rVV10 is usually too narrow, so it needn't be nearer the real one than the gap without."], "values": {"formation_energy_eV_per_atom": -1.094, "energy_above_hull_meV_per_atom": 0, "cohesive_energy_eV_per_atom": 3.35, "band_gap_eV": 1.2, "gap_is_direct": false, "least_direct_gap_eV": 1.51, "density_g_per_cm3": 4.61, "volume_Å3_per_atom": 26.82, "magnetic_order": "none", "formation_energy_with_spin_orbit_eV_per_atom": -1.094, "band_gap_with_spin_orbit_eV": 1.06, "least_direct_gap_with_spin_orbit_eV": 1.33, "dimensions_of_bonding": 3, "is_polar": false, "nearest_neighbours_Å": {"Sr–H": 2.46, "Sb–H": 3.3}, "neighbours": {"Sr1": "4 H at 2.55 Å, 4 Sr at 3.43 Å and 4 Sb at 3.49 Å", "Sr2": "1 H at 2.46 Å and 5 Sb (1 at 3.38 and 4 at 3.50 Å)", "Sb": "1 H at 3.30 Å and 9 Sr (1 at 3.38, 4 at 3.49 and 4 at 3.50 Å)", "H": "5 Sr (1 at 2.46 and 4 at 2.55 Å) and 1 Sb at 3.30 Å [HSr₅ square pyramid]"}, "lowest_mixture_of_other_formulas": [{"formula": "Sr5Sb3H", "space_group": "P6_3/mcm", "share_of_atoms": 0.75, "formation_energy_eV_per_atom": -1.2, "structure_is_by_analogy": true}, {"formula": "SrH2", "space_group": "Pnma", "share_of_atoms": 0.25, "formation_energy_eV_per_atom": -0.687, "structure_is_from": "the Materials Project"}], "energy_above_that_mixture_meV_per_atom": -23}, "structure": {"origin_choice": 2, "cell": {"a": 4.845, "c": 9.138}, "sites": [["Sr", "2a", 0.75, 0.25, 0], ["Sr", "2c", 0.25, 0.25, 0.3547], ["Sb", "2c", 0.25, 0.25, 0.7248], ["H", "2c", 0.25, 0.25, 0.0858]], "relaxed_in": "r²SCAN+rVV10", "before_relaxation": {"source": "a calculated one, made by putting other elements into a structure from the Materials Project or the Crystallography Open Database and relaxing it with the learned potential PET-OMat", "space_group": "P4/nmm", "origin_choice": 2, "cell": {"a": 4.899, "c": 9.188}, "sites": [["Sr", "2a", 0.75, 0.25, 0], ["Sr", "2c", 0.25, 0.25, 0.3542], ["Sb", "2c", 0.25, 0.25, 0.7246], ["H", "2c", 0.25, 0.25, 0.0851]]}}, "notes_on_the_results": {"notes": ["Through its 4 H, Sr1 shares edges with 4 Sr, and corners with 8 Sr (Sr–H–Sr 108 to 144°). Through its 1 H, Sr2 shares corners with 4 Sr (Sr–H–Sr 108°). That count leaves out Sb.", "The relaxed crystal is itself among the listed phases, one built by analogy with a form of Ba₂SbH.", "No moments survive from a start with parallel spins.", "The band gap is indirect, from a point near k = (0.06, 0.03, 0.5) to M. The least direct gap lies at Γ. Here k is in the reciprocal axes of the conventional cell."], "on_the_method": {"known_error": "On compounds with a large volume per atom in our tests, it missed measured formation enthalpies by 0.06 eV per atom and volumes by 1.7% on average. Its competing phases and elements may have used any of our builds. Put on one zero, their energies agreed within 0.13 meV per atom in nine of ten, but about one magnetic run in fifty ended in another state."}}, "run_times": {"relaxation_and_ground_state": ["The learned potential PET-MAD, first guess at the structure, which DFT may not use (8 atoms): 11 s on 4 vCPUs (AMD EPYC).", "r²SCAN+rVV10 single point, 3 runs (8 atoms): from 4 s (36 k-points) to 10 s (75 k-points, spin-polarised) on 4 vCPUs (AMD EPYC), summing to 22 s.", "r²SCAN+rVV10 relaxation (8 atoms, 75 k-points, 6 steps): 11 s on 4 vCPUs (AMD EPYC).", "r²SCAN+rVV10 single point with band energies, 3 runs (8 atoms, 75 k-points): from 6 s (bands at 10 k-points) to 15 s (bands at 59 k-points) on 4 vCPUs (AMD EPYC), summing to 31 s.", "r²SCAN+rVV10+SOC single point with band energies, 2 runs (8 atoms, 36 k-points): 9 s (with a search for the band edges over many further k-points) and 12 s (bands at 12 k-points) on 16 vCPUs.", "Together these used 11 vCPU-minutes."]}}